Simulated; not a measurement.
{"formula": "AgPd(IO3)3", "space_group": "P-1", "property": "relaxed structure and ground state", "method": {"name": "r²SCAN", "program": "dft", "spin_orbit_shift_from": {"band gap": "r²SCAN+SOC", "formation energy": "r²SCAN+SOC"}, "in_general": "The crystal is relaxed with density functional theory in a plane-wave PAW code, using r²SCAN, a meta-GGA functional, with spin. DFT starts from a learned potential's guess (PET-MAD or PET-OMat) where that lies near the starting structure, and from the starting structure too where the guess goes far. A few collinear magnetic orders are tried wherever a moment survives, and the relaxation keeps the starting symmetry unless such an order lowers it. All this is at 0 K, for perfectly ordered crystals, without zero-point energy, spin–orbit coupling, a Hubbard U or long-range dispersion forces."}, "values": {"volume_Å3_per_atom": 15.76, "density_g_per_cm3": 5.56, "formation_energy_eV_per_atom": -0.305, "cohesive_energy_eV_per_atom": 2.9, "band_gap_eV": 1.87, "least_direct_gap_eV": 1.93, "formation_energy_with_spin_orbit_eV_per_atom": -0.292, "band_gap_with_spin_orbit_eV": 1.81, "magnetic_order": "none"}, "structure": {"cell": {"a": 7.385, "b": 8.078, "c": 8.519, "alpha": 63.18, "beta": 76.7, "gamma": 82.74}, "sites": [["Ag", "2i", 0.3085, 0.164, 0.1635], ["Pd", "1a", 0, 0, 0], ["Pd", "1b", 0, 0, 0.5], ["I", "2i", 0.2588, 0.6448, 0.7632], ["I", "2i", 0.2815, 0.2054, 0.5992], ["I", "2i", 0.3045, 0.7114, 0.2145], ["O", "2i", 0.0817, 0.2222, 0.7703], ["O", "2i", 0.107, 0.861, 0.7236], ["O", "2i", 0.137, 0.2272, 0.438], ["O", "2i", 0.2198, 0.56, 0.0018], ["O", "2i", 0.2724, 0.9329, 0.014], ["O", "2i", 0.3253, 0.4466, 0.5065], ["O", "2i", 0.3319, 0.828, 0.3469], ["O", "2i", 0.4512, 0.3282, 0.8649], ["O", "2i", 0.4781, 0.764, 0.6874]], "relaxed_in": "r²SCAN", "starting_structure": "a measured one from the Crystallography Open Database", "before_relaxation": {"space_group": "P-1", "cell": {"a": 7.315, "b": 7.991, "c": 8.575, "alpha": 63.75, "beta": 76.59, "gamma": 82.27}, "sites": [["Ag", "2i", 0.3167, 0.1786, 0.1575], ["Pd", "1a", 0, 0, 0], ["Pd", "1b", 0, 0, 0.5], ["I", "2i", 0.2465, 0.644, 0.768], ["I", "2i", 0.2798, 0.2091, 0.603], ["I", "2i", 0.3058, 0.7156, 0.2144], ["O", "2i", 0.0791, 0.2238, 0.7721], ["O", "2i", 0.0894, 0.8586, 0.731], ["O", "2i", 0.1405, 0.2263, 0.4422], ["O", "2i", 0.2136, 0.5601, 0.0035], ["O", "2i", 0.2738, 0.9311, 0.0134], ["O", "2i", 0.3214, 0.4513, 0.5092], ["O", "2i", 0.325, 0.8335, 0.3455], ["O", "2i", 0.4461, 0.3266, 0.8576], ["O", "2i", 0.4625, 0.7641, 0.6871]]}}, "measured": ["Measured at 173 K: a = 7.315 Å, b = 7.991 Å, c = 8.575 Å, α = 63.75°, β = 76.59° and γ = 82.27° (Sun et al., Inorganic Chemistry, 2010; COD 4316839). The relaxed volume is 1.0% larger. In the measured cell, the relaxed fractional coordinates put every atom within 0.13 Å of its measured place."], "notes_on_the_results": {"notes": ["Relaxed AgPd(IO₃)₃: space group P-1, 28 atoms in the primitive cell, 15.76 Å³ per atom, 5.56 g/cm³", "Neighbours: Ag has 7 O at 2.33 to 3.00 Å and 1 Pd at 3.08 Å [1 more O at 3.28 Å]. Pd1 has 4 O (2 at 1.99 and 2 at 2.03 Å) [PdO₄ square]. Pd2 has 4 O at 2.01 Å and 2 Ag at 3.08 Å [PdO₄ square]. I1 and I2 have 3 O at 1.78 to 1.89 Å [IO₃ trigonal pyramid]. I3 has 4 O (2 at 1.82, 1 at 1.87 and 1 at 2.47 Å) [IO₃ trigonal pyramid]. O1 has 1 I at 1.86 Å and 1 Pd at 1.99 Å (I–O–Pd 121°). O2 and O5 have 1 I at 1.87 to 1.89 Å, 1 Pd at 2.01 to 2.03 Å (I–O–Pd 113 to 122°) and 1 Ag at 2.76 to 3.00 Å. O3 has 1 I at 1.86 Å, 1 Pd at 2.01 Å (I–O–Pd 116°) and 1 Ag at 2.62 Å. O4 has 1 I at 1.79 Å and 1 Ag at 2.91 Å (I–O–Ag 109°). O6 has 2 I at 1.78 and 2.47 Å (134° apart). O7, O8 and O9 have 1 I at 1.82 Å and 1 Ag at 2.33 to 2.50 Å (I–O–Ag 108 to 135°).", "The strongest bonds, judged by their lengths, form a three-dimensional network, which would be layers without the I–O bonds of 2.47 Å or more.", "Formation energy: −0.305 eV per atom, from fcc Ag (space group Fm-3m), fcc Pd (space group Fm-3m, ferromagnetic in r²SCAN, unlike the real metal; the moments lower it by about 10 meV per atom), solid I₂ (space group Cmce) and O₂ molecules.", "Magnetism: no moments survive from a start with parallel spins.", "Band gap (r²SCAN): 1.87 eV, indirect, from the zone-boundary point k = (0, 0.5, 0) to the zone-boundary point k = (0.5, 0, 0.5). The least direct gap is 1.93 eV, at the zone-boundary point k = (0.5, 0, 0.5). Here k is in the reciprocal axes of the conventional cell.", "Band gap in r²SCAN, with spin–orbit coupling: 1.81 eV, against 1.87 eV without it. With it the least direct gap is 1.85 eV.", "In r²SCAN the coupling raises the formation energy by 0.013 eV per atom, to −0.292."]}, "run_times": {"this_calculation": ["The learned potential PET-MAD, first guess at the structure, which DFT may not use (28 atoms): 18 s on 4 vCPUs (Intel Xeon).", "r²SCAN single point, 2 runs (28 atoms): 12 s (3×3×3 k-mesh, spin-polarised) and 16 s (100 k-points) on 16 vCPUs (AMD EPYC).", "r²SCAN single point (28 atoms, 18 k-points): 13 s on 4 vCPUs (AMD EPYC).", "r²SCAN relaxation (28 atoms, 3×3×3 k-mesh, 12 steps): 23 s on 16 vCPUs (AMD EPYC).", "r²SCAN single point with band energies, 3 runs (28 atoms, 3×3×3 k-mesh): from 10 s (bands at 30 k-points) to 41 s (bands at 52 k-points) on 16 vCPUs, summing to 70 s.", "r²SCAN+SOC single point with band energies (28 atoms, 18 k-points, bands at 14 k-points): 24 s on 16 vCPUs (AMD EPYC).", "Together these used 41 vCPU-minutes."]}}